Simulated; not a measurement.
{"formula": "BaFeIrO6", "space_group": "P312", "property": "plasma frequency and Fermi velocity", "method": {"name": "r²SCAN+U (U = 2.5 eV on Fe)", "program": "The DFT code and BoltzTraP2 26.3.1", "known_error": "In our tests on 28 metals, its plasma frequencies missed the measured ones by 13% in the median and were mostly too high, most of all in the magnets Fe and FeSn, at 1.7 and 2.6 times the measured."}, "notes": ["BoltzTraP2 interpolated the bands from 604 irreducible k-points. The sums over the Fermi surface are at 300 K, without spin–orbit coupling, averaged over magnetic domains. The plasma frequency is Drude's, unscreened. All electrons are taken to have one mean free path λ, which isn't calculated. Correlations that make electrons heavier are left out.", "These figures depend on the U, and this method can leave a real Mott insulator metallic.", "These are the figures of the magnetic order that is given, and can change much with that order.", "The remaining notes are on the crystal's structure and ground state.", "The magnetic orders were compared without spin–orbit coupling, which is strong on Ir, and can change which is lowest.", "r²SCAN+U can choose the wrong magnetic order, or give one to a crystal that really has none."], "caution": "Some of these results are doubtful; see the notes after them.", "structure": {"cell": {"a": 5.245, "c": 5.638}, "sites": [["Ba", "1a", 0, 0, 0], ["Fe", "1d", "1/3", "2/3", 0.5], ["Ir", "1f", "2/3", "1/3", 0.5], ["O", "6l", 0.4005, 0.0134, 0.6927]], "relaxed_in": "r²SCAN+U (U = 2.5 eV on Fe)", "starting_structure": "a calculated one from the Alexandria database"}, "values": {"plasma_frequency_eV": 0.32, "rms_fermi_velocity_1e5_m_per_s": 0.84, "resistivity_times_mean_free_path_1e-16_ohm_m2": 456, "lowest_plasma_frequency_eV": 0.12, "highest_plasma_frequency_eV": 0.39, "resistivity_times_mean_free_path_along_best_axis_1e-16_ohm_m2": 329, "resistivity_times_mean_free_path_along_worst_axis_1e-16_ohm_m2": null}, "ground_state": {"method": "r²SCAN+U", "program": "dft", "energy_above_hull_meV_per_atom": 63, "magnetic_order": "antiferromagnetic", "kind_of_order_is_decided_in_this_method": false}, "notes_on_the_results": {"notes": ["The plasma frequency is 0.39 eV in the ab plane and 0.12 along c, with a root mean square of 0.32. On their own k-mesh, these sums have 0.084 states per eV and atom at the Fermi level.", "The resistivity times λ is 329 × 10⁻¹⁶ Ω m² in the ab plane and 2000 along c, with a harmonic mean of 456. A product of over 999 isn't given as a value, since it is only rough, and the k-mesh's noise can make it far too low.", "A plasma frequency under 0.2 eV may be mostly the k-mesh's noise.", "In this method it has few carriers, whose number rests on a slight overlap of the bands, so these figures are only rough.", "The remaining notes are on the crystal's structure and ground state.", "The magnetic order is undecided, since the lowest states are too close to rank with confidence.", "A distortion to a lower symmetry strains the crystal by up to 2.0% and shifts atoms by up to 0.07 Å, which is averaged out in the structure that is given.", "The crystal comes out as a metal with its U, which suits insulators: a U favours moments, and an order of charges or orbitals that would open a gap can be missed."]}, "run_times": {"this_property": ["r²SCAN+U single point with band energies, 5 runs (18 atoms, 384 k-points, spin-polarised): from 69 s (bands at 84 k-points) to 2.6 min (bands at 604 k-points) on 16 vCPUs (AMD EPYC), summing to 9.1 min.", "BoltzTraP2, band interpolation and Boltzmann transport, 3 runs (18 atoms, 10 bands): from 3 s (84 irreducible k-points) to 6 s (604 irreducible k-points) on 4 vCPUs (AMD EPYC), summing to 12 s.", "Together these used 2.4 vCPU-hours."]}}